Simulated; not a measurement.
{"material": "amorphous Sn₆₃In₂₉Ga₈ oxide", "nominal_atomic_percent": {"Ga": 2.84, "In": 10.3, "O": 64.48, "Sn": 22.38}, "how_its_cells_were_made": "The learned potential PET-MAD-S 1.6 cooled 6 melts of about 101 atoms (starting temperature 3400 to 4000 K) at 74 to 240 K/ps, with its pressure corrected to DFT's, to 45% of their starting temperature, and then to 300 K in a few ps. VASP, in r²SCAN+rVV10 without spin, then relaxed each glass's atoms and volume at 0 K. Springs kept the hot anions from pairing. So fast a quench leaves more disorder than a real glass has, and the composition may really crystallise or unmix.", "cell": "Number 6 of 6. One cell's values scatter about the glass's.", "atoms_in_the_cell": {"Ga": 3, "In": 11, "O": 65, "Sn": 22}, "structure": {"method": "A learned potential's quench, last relaxed in r²SCAN+rVV10 by our DFT code.", "cubic_cell_side_angstrom": 10.875, "positions_angstrom": {"Ga": [[4.3, 7.1, 4.87], [3.17, 4.85, 8.14], [4.44, 7.64, 8.23]], "In": [[10.19, 10.16, 7.4], [5.31, 10.55, 4.01], [3.32, 1.83, 7.34], [10.87, 3.05, 7.62], [0.3, 6.81, 7.04], [6.77, 4.8, 0.62], [10.3, 7.88, 10.58], [8.41, 1.85, 5.6], [2.8, 1.49, 2.88], [6.35, 10.57, 7.08], [8.6, 1.39, 9.15]], "O": [[7.9, 3.35, 9.27], [7.14, 8.63, 6.2], [8.78, 7.26, 9.27], [10.29, 7.14, 1.76], [5.62, 9.84, 8.91], [9.17, 9.89, 2.88], [3.71, 7.98, 0.98], [7.57, 2.8, 3.95], [6.91, 1.76, 7.3], [1.16, 9.02, 2.94], [8.27, 10.12, 8.34], [4.43, 3.75, 7.22], [3.23, 10.44, 10.51], [1.8, 6.2, 2.35], [9.33, 4.74, 2.98], [9.45, 3.69, 5.96], [9.69, 1.31, 7.25], [7.07, 5.06, 7.76], [3.35, 5.52, 4.69], [10.42, 2.44, 9.59], [3.86, 10.48, 2.4], [7.2, 0.03, 5.15], [6.71, 0.51, 2.51], [0.3, 5.62, 4.82], [4.9, 1.82, 0.89], [6.6, 6.83, 0.57], [10.84, 3.3, 1.49], [4.85, 6.81, 6.59], [2.34, 3.49, 3.47], [9.48, 1.16, 1.18], [1.49, 8.47, 10.81], [4.73, 6.73, 3.1], [3.1, 8.81, 7.83], [8.76, 9.21, 0.11], [1.98, 5.5, 6.93], [6.16, 9.47, 0.56], [1.11, 0.38, 1.93], [0.27, 8.53, 8.39], [5.36, 4.18, 9.99], [1.3, 8.1, 5.53], [10.62, 5.02, 8.24], [6.21, 7.39, 8.62], [9.39, 7.41, 4.27], [1.65, 2.74, 6.35], [1.61, 0.02, 7.43], [4.64, 1.73, 3.89], [1.83, 0.25, 4.58], [8.83, 5.17, 0.06], [4.64, 1.71, 9.1], [7.07, 5.84, 4.93], [10.04, 1.62, 4.0], [7.21, 0.68, 10.51], [9.06, 6.48, 6.73], [2.32, 2.16, 0.75], [4.25, 0.2, 6.35], [0.39, 10.8, 10.01], [7.53, 3.03, 1.36], [0.64, 5.95, 10.56], [2.48, 3.37, 9.03], [5.3, 4.23, 2.27], [3.28, 4.84, 0.72], [4.02, 8.91, 4.82], [9.94, 9.93, 5.36], [6.53, 8.82, 3.36], [3.41, 6.39, 9.22]], "Sn": [[1.85, 9.76, 9.14], [9.14, 2.73, 2.57], [6.11, 3.33, 8.29], [7.32, 8.71, 9.64], [5.61, 7.94, 1.8], [1.83, 4.37, 5.24], [8.78, 5.23, 8.9], [8.22, 9.08, 4.52], [9.0, 5.37, 4.91], [2.42, 9.6, 1.42], [6.05, 2.4, 2.62], [10.43, 5.22, 1.26], [2.58, 9.76, 5.93], [2.45, 6.58, 0.18], [6.93, 6.73, 6.7], [0.46, 7.3, 3.6], [5.21, 0.23, 10.48], [3.75, 3.07, 10.6], [0.04, 10.71, 3.67], [0.44, 1.61, 0.29], [8.05, 10.63, 1.31], [3.54, 5.04, 2.73]]}}, "density": {"method": "The volume that VASP's r²SCAN+rVV10 gave after the learned potential's quench.", "known_error": "It was 4% from the measured density (root mean square) in 45 oxide glasses and dense films.", "g_per_cm3": 6.61}, "thermal_conductivity": {"method": "Calculated by the harmonic theory of Allen and Feldman, in r²SCAN+rVV10 without spin, by our plane-wave PAW DFT code. That relaxed the cell's atoms again at its volume, to 0.003 eV/Å, and found its force constants by perturbation theory, at 500 eV and Γ. They were interpolated to 4×4×4 wavevectors, with the long-ranged forces of the Born charges. A mode's diffusivity sums its couplings to the others by the heat flux, and we gave that sum's delta function a Gaussian's standard deviation of 1.1 meV, which is four spacings of the lower half of the modes. The modes have Bose–Einstein statistics, and the structure is frozen at every temperature. Anharmonicity, the long free paths of sound waves, any electrons' heat and a film's interfaces are left out.", "known_error": "It usually reads low, and it failed its check on films. For about 55 bulk oxide glasses at room temperature, it gave a median 0.8 of the measured value, and 0.65 to 1.1 for eight in ten. About a quarter of those were measured as diffusivities, which we multiplied by our own heat capacities. For 19 oxide and nitride films the median was 0.8 too, but that range was 0.5 to 1.6, and it predicted the changes between one laboratory's films no better than assuming none. In–Zn and In–Ga–Zn oxides read 0.45 to 0.75, and no oxide of Hf or Zr could be checked. Other temperatures are nearly unchecked, and the cold values can be much lower still, as Si₃N₄'s was at 100 K.", "at_300_k_w_per_m_k": 0.826, "along_x_y_and_z_at_300_k_w_per_m_k": [0.814, 0.875, 0.79], "by_temperature_w_per_m_k": {"100 K": 0.451, "150 K": 0.6, "200 K": 0.704, "250 K": 0.776, "300 K": 0.826, "400 K": 0.888, "500 K": 0.922, "600 K": 0.942}}, "dielectric_response": {"method": "Perturbation theory in r²SCAN+rVV10 by our DFT code, on a shifted 2×2×2 mesh, with the ions' part from the harmonic modes at Γ. One soft mode can dominate that part in a cell.", "known_error": "These weren't themselves checked against measurements. In 356 oxide cells both constants were a median 2% above those of a method in VASP, whose static constant erred by about 25% against measured oxides. That one was 1.6 to 1.8 times too high for five of nine films with much La or Zr, and only 0.4 to 0.6 of the four highest measured constants, those of Nb₂O₅, SrTa₂O₆, LaLuO₃ and a bismuth borate.", "electronic_dielectric_constant": 4.31, "static_dielectric_constant": 15.0, "mean_born_charges_e": {"Ga": 3.02, "In": 3.39, "O": -2.1, "Sn": 4.08}}, "notes_on_the_results": {"remarks": ["1 of the 6 melts showed Bragg peaks at first, and ended amorphous only when cooled again, faster."]}, "run_times": ["r²SCAN+rVV10 relaxation, perturbation theory with a field and Allen–Feldman sums in our DFT code (101 atoms): 843 s on 16 vCPUs (AMD EPYC)."]}